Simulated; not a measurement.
{"formula": "Tl5CrBr8", "space_group": "Cmmm", "property": "altermagnetism and spin splitting", "method": {"name": "r²SCAN+U+rVV10 (U = 1 eV on Cr)", "program": "dft", "known_error": "Its classing of a given order agreed with a second analysis for all 137 antiferromagnets in our tests, so it is as sure as the calculated order and structure."}, "notes": ["The values leave out spin–orbit coupling.", "The remaining notes are on the crystal's structure and ground state.", "In our tests on five chlorides and bromides, the gap in r²SCAN with a U was up to 1.5 eV too narrow.", "r²SCAN+U+rVV10 can choose the wrong magnetic order, or give one to a crystal that really has none."], "structure": {"cell": {"a": 9.174, "b": 12.782, "c": 9.185}, "sites": [["Tl", "2a", 0, 0, 0], ["Tl", "8m", 0.25, 0.25, 0.2463], ["Cr", "2d", 0, 0, 0.5], ["Br", "4i", 0, 0.2615, 0], ["Br", "4j", 0, 0.1989, 0.5], ["Br", "8o", 0.1976, 0, 0.3066]], "relaxed_in": "r²SCAN+U+rVV10 (U = 1 eV on Cr)", "starting_structure": "a calculated one, made by putting other elements into a structure from the Materials Project or the Crystallography Open Database and relaxing it with the learned potential PET-OMat"}, "values": {"is_altermagnet": false, "largest_spin_moment_within_a_sphere_μB": 2.9}, "ground_state": {"method": "r²SCAN+U+rVV10", "program": "dft", "energy_above_hull_meV_per_atom": 76, "magnetic_order": "antiferromagnetic"}, "notes_on_the_results": {"notes": ["In the calculated order, spins are opposed in all of the Cr–Cr pairs at 7.87 Å and in half at 9.18 Å. The real crystal's pattern can be another.", "It isn't an altermagnet, since a translation takes one spin's atoms to the other's, which makes the two spins' bands the same at every k-point. None of the orders that were searched is one.", "The remaining notes are on the crystal's structure and ground state.", "The spins lie 7.9 Å or more apart and hardly couple, so they would be paramagnetic at all but the lowest temperatures."]}}